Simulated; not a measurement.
{"formula": "LiFePO4", "space_group": "Pnma", "property": "magnetic ordering temperature, exchange couplings and magnons", "method": {"name": "r²SCAN+U (U = 2.5 eV on Fe) fit to collinear orders' energies, with a classical Monte Carlo", "program": "The DFT code and UppASD 6.0.2", "known_error": "On oxides and fluorides with a U it was mostly too low, and came within a quarter of the measured ordering temperature for 7 of 9 in our first test but only 1 of 11 in a second, where it gave 0.1 to 2 times the measured one, and it was far too high for a ferromagnetic iodide."}, "notes": ["These values belong to the calculated collinear order, which may well not be the real one, and another order would have others.", "The couplings are from the energies of collinear orders, with the relaxed crystal held. 15 runs were made, in cells of up to 56 atoms. The k-meshes have 16 to 36 points.", "The magnons are from linear spin-wave theory without anisotropy.", "The Curie–Weiss temperature is much rougher than an ordering temperature, and can have the wrong sign where couplings compete.", "A coupling's neighbours are the number of such pairs that an atom of its first site has, on average.", "With the same couplings, quantum spins S would have mean-field and Curie–Weiss temperatures (S + 1)/S times as large as these classical ones.", "With a U the couplings and magnons may still be too strong. Classical spins order too low, which can hide that in the temperature.", "The remaining notes are on the crystal's structure and ground state.", "In our tests on oxides, the gap in r²SCAN with a U missed measured ones by 0.5 eV on average, and was about as often too wide as too narrow.", "r²SCAN+U can choose the wrong magnetic order, or give one to a crystal that really has none."], "caution": "The crystal's structure or ground state is in some doubt; see the notes after the results.", "structure": {"cell": {"a": 10.16, "b": 6.158, "c": 4.757}, "sites": [["Li", "4c", 0.2127, 0.25, 0.493], ["Fe", "4a", 0, 0, 0], ["P", "4c", 0.4021, 0.25, 0.9228], ["O", "4c", 0.0449, 0.25, 0.71], ["O", "4c", 0.4111, 0.25, 0.2483], ["O", "8d", 0.1625, 0.5447, 0.3045]], "relaxed_in": "r²SCAN+U (U = 2.5 eV on Fe)", "starting_structure": "a calculated one from the Materials Project"}, "values": {"neel_temperature_K": 6.9, "mean_field_temperature_K": 12, "curie_weiss_temperature_K": -16, "model_keeps_the_order": true, "magnon_bandwidth_meV": 1.8, "fastest_magnon_speed_km_per_s": 0.82, "slowest_magnon_speed_km_per_s": 0.24, "mean_spins_with_what_they_induce_μB": {"Fe": 4.0}, "chief_couplings": [{"pair": "Fe–Fe", "distance_Å": 3.08, "neighbours": 2, "spins": "opposed", "J_meV": -1.08}, {"pair": "Fe–Fe", "distance_Å": 4.76, "neighbours": 2, "spins": "parallel", "J_meV": -0.28}, {"pair": "Fe–Fe", "distance_Å": 5.61, "neighbours": 4, "spins": "parallel", "J_meV": 0.02}, {"pair": "Fe–Fe", "distance_Å": 5.67, "neighbours": 4, "spins": "opposed", "J_meV": -0.36}, {"pair": "Fe–Fe", "distance_Å": 6.16, "neighbours": 2, "spins": "parallel", "J_meV": -0.02}, {"pair": "Fe–Fe", "distance_Å": 6.4, "neighbours": 4, "spins": "opposed", "J_meV": -0.01}]}, "measured": ["Measured: Curie-Weiss temperature -78 K (give or take 15, a mean over directions, from the magnetic susceptibility, on a single crystal).", "Measured: Néel temperature 52 K (olivine, powder, SQUID magnetometry).", "Measured: Néel temperature 50 K (from magnetic susceptibility and thermal expansion, on a single crystal)."], "ground_state": {"method": "r²SCAN+U", "program": "dft", "energy_above_hull_meV_per_atom": 65, "magnetic_order": "antiferromagnetic"}, "notes_on_the_results": {"notes": ["They are fitted to E = −Σ J e·e over pairs of unit vectors, so a positive J favours parallel spins. There are 7 couplings, out to 6.4 Å, which take in those of longer bonds. Of the couplings, 1 is too small to tell from none, and taken as none. The fit misses the energies by 0.01 meV per spin, where those energies span 3.7 meV per spin.", "All of one atom's couplings add up to: Fe +3.08 meV. In such a sum each counts as positive where it favours this order. In the model, parallel spins lie 3.6 meV per spin above this order, with the structure held.", "In the model this order is stable against every small turn, so no spiral, canting or other order lies lower.", "The remaining notes are on the crystal's structure and ground state.", "The crystal lies 65 meV per atom above another structure of this formula, a measured one (COD 4001845) in space group Pnma too but with its atoms arranged differently.", "In rougher runs, whose k-points may differ, another magnetic order lies only 1.6 meV per Fe above the one that is given, and has a gap in r²SCAN+U that is about 0.5 eV narrower."]}, "run_times": {"this_property": ["r²SCAN+U single point, 14 runs (spin-polarised): from 9 s (28 atoms, 36 k-points) to 27 s (56 atoms, 16 k-points) on 16 vCPUs (AMD EPYC), summing to 4.2 min.", "r²SCAN+U single point (28 atoms, 36 k-points, spin-polarised): 26 s on 4 vCPUs (AMD EPYC).", "UppASD, classical Heisenberg Monte Carlo temperature scan with the model's ground state and spin waves (4 spins and 36 couplings per cell, supercells of some thousands of spins): 39 s on 16 vCPUs (AMD EPYC).", "Together these used 79 vCPU-minutes."]}}